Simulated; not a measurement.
{"formula": "La4Pd3Cu", "space_group": "Pmm2", "property": "optical response and colour of a metal", "method": {"name": "r²SCAN", "program": "dft", "known_error": "In our tests on 21 metals, its reflectance near 633 nm missed the measured one by 4 percentage points in the median, but by 19 to 28 in copper, TiN and AuAl₂, and in an earlier test by 38 in VN."}, "notes": ["The spectrum is that of independent particles, without local fields or spin–orbit coupling. The free electrons' damping isn't calculated, but taken as 0.1 eV. The transitions between bands are smeared by 0.1 eV, and their lifetimes, which would smooth peaks and dips, are left out.", "A reflectance is a flat surface's at normal incidence, and the colour is that of its mirror reflection in daylight. They and ε are means over polarisations. The film is free-standing and has that mean ε, and the sunlight is AM1.5G. The sphere is far smaller than the wavelength, and a value for a range is a mean over photon energy. The dip is the lowest clear local minimum from 390 to 750 nm, and its place is only rough.", "r²SCAN misplaces the f levels of La, so the transitions from or to them are unreliable.", "The lowest plasmon is taken as the first energy at which ε₁ rises through zero with an ε₂ under 2, or under 5 if that zero is sharp. The strongest peak of energy loss can lie far higher. Over 8 eV ε₁ often grazes zero, so the plasmon can be many eV wide, and another zero could have counted. Its energy hasn't been tested against measurement."], "structure": {"cell": {"a": 3.972, "b": 4.632, "c": 11.125}, "sites": [["La", "1a", 0, 0, 0], ["La", "1b", 0, 0.5, 0.2701], ["La", "1c", 0.5, 0, 0.4998], ["La", "1d", 0.5, 0.5, 0.768], ["Pd", "1a", 0, 0, 0.7223], ["Pd", "1b", 0, 0.5, 0.5458], ["Pd", "1c", 0.5, 0, 0.2116], ["Cu", "1d", 0.5, 0.5, 0.0586]], "relaxed_in": "r²SCAN", "starting_structure": "a calculated one from the Alexandria database"}, "values": {"unscreened_plasma_energy_of_free_electrons_eV": 4.16, "least_unscreened_plasma_energy_over_polarisations_eV": 3.49, "polarisation_of_plasmon_and_onset": "along b", "lowest_plasmon_eV": 10.82, "interband_onset_eV": null, "reflectance_percent": {"450 nm": 40, "550 nm": 49, "633 nm": 52, "650 nm": 52}, "permittivity_at_633_nm": {"ε1": -1.9, "ε2": 15}, "dip_in_reflectance": {"wavelength_nm": 450, "reflectance_percent": 40}, "interband_ε2": {"0.5 eV": 50, "0.75 eV": 33, "1 eV": 23, "1.25 eV": 18, "1.5 eV": 17, "2 eV": 15, "3 eV": 11, "5 eV": 7.3}, "plasmonic_quality_−ε1/ε2_at_633_nm": 0.13, "colour_CIELAB": {"L*": 75, "a*": 0, "b*": 9, "C*": 9}, "sunlight_absorbed_by_an_opaque_piece_percent": 44, "daylight_through_a_10_nm_film_percent": 34, "width_of_hyperbolic_range_eV": 0.0, "absorption_of_a_small_sphere_in_water_um2_per_um3": {"400 to 700 nm": 20, "700 to 1350 nm": 7.6}, "mean_interband_ε2_from_800_to_2500_nm": 26}, "ground_state": {"method": "r²SCAN", "program": "dft", "energy_above_hull_meV_per_atom": 9, "magnetic_order": "none"}, "notes_on_the_results": {"notes": ["The free electrons' plasma energy is 4.16 eV (4.0 along a, 4.9 along b and 3.5 along c). The plasmon is given for light polarised along b, where the crystal conducts best. That polarisation's ε₁ first rises through zero at 2.45 eV, but with an ε₂ of 10 that is too damped to count as a plasmon. The lowest zero that is sharp, or has little loss, is the plasmon at 10.82 eV.", "For light polarised along b, the ε₂ of the transitions between bands is already over 1 at 0.3 eV, the lowest energy that is looked at, so no onset is given. A clear window, in which it stays under 1 just above the plasmon, is looked for only where the plasmon lies under 5 eV.", "At 633 nm, depending on the polarisation, it reflects 52% along a, 48% along b and 55% along c, a contrast of 7 points.", "The absorption of a small sphere of it in water has no strong, clear peak between 0.5 and 5 eV, but rises to 73 μm² per μm³ by 5 eV. The sphere's plasmon needs ε₁ near −3.5 and a small ε₂.", "From 3.05 eV to 4.15 eV, ε₁ is negative for one polarisation and positive for another, and that is the widest of several such stretches. But to count as hyperbolic it has to be larger in size than ε₂ in both, and no such range is 0.05 eV wide. Within that stretch it comes nearest at 3.60 eV, where ε is −0.40 + 9.0i along a, 1.3 + 9.6i along b and −1.4 + 11i along c."]}, "run_times": {"this_property": ["r²SCAN single point with independent-particle optics (8 atoms, 288 k-points, 120 empty bands): 61 min on 4 vCPUs (AMD EPYC)."]}}